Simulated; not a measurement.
{"formula": "MnPSe3", "space_group": "R-3", "property": "the gap and the moments in a hybrid functional", "method": {"name": "a hybrid functional, starting from the crystal as relaxed in r²SCAN+rVV10", "program": "dft", "settings": {"hybrid": "r2SCAN0"}, "run_in": "r²SCAN0", "as_run": ["The DFT code calculated the crystal as relaxed in r²SCAN+rVV10, with no atom moved and in its magnetic order, in r²SCAN0, which has 25% exact exchange at every range, with the rest of exchange and correlation from r²SCAN."], "in_general": "Bands and any moments are made self-consistent in the hybrid from the ground state's magnetic order, with atoms held and without spin–orbit coupling. The less a crystal screens, the more exact exchange it needs. In our tests against 125 nonmagnetic solids' measured gaps, HSE06 was mostly nearer where PBE0 gave under 5 eV, which averaged 0.5 too wide. PBE0 was nearer above. Beyond 6.5 eV both fell short. The DFT code gives the levels and the moments, and our own scripts find the band edges among them."}, "notes": ["The DFT code calculated the crystal as relaxed in r²SCAN+rVV10, with no atom moved and in its magnetic order, in r²SCAN0, which has 25% exact exchange at every range, with the rest of exchange and correlation from r²SCAN."], "structure": {"cell": {"a": 6.354, "c": 20.072}, "sites": [["Mn", "6c", 0, 0, 0.1675], ["P", "6c", 0, 0, 0.4446], ["Se", "18f", -0.0009, 0.3351, 0.2512]], "relaxed_in": "r²SCAN+rVV10", "starting_structure": "a calculated one from the Materials Project"}, "values": {"band_gap_by_r²SCAN0_in_eV": 3.43}, "notes_on_the_results": {"notes": ["Band gap (r²SCAN0): 3.43 eV, direct, at a point near k = (0.65, −0.32, 0.59). r²SCAN+rVV10's own gap is 1.58 eV, from a point near k = (0.31, −0.16, 0.21) to a point near k = (0.33, 0.33, 0.1), and its least direct gap is 1.65 eV. Here k is in the reciprocal axes of the conventional cell.", "Moments in r²SCAN0: Mn 4.54 (4.38 before) μB, with a net moment of 0.00 μB per formula unit."]}, "run_times": {"this_calculation": ["r²SCAN0 single point with band energies (10 atoms, 36 k-points, bands at 5 k-points, spin-polarised): 83 s on 16 vCPUs (AMD EPYC)."]}}